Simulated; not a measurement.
{"formula": "K2FeS2F", "space_group": "P-3m1", "property": "orbital make-up of the electronic states", "method": {"name": "r²SCAN, with Löwdin's projections of the states", "program": "our DFT code", "known_error": "In our tests on 61 crystals, our DFT code and VASP agreed within 0.05 eV on a centre and 1 point on a share nine times in ten, but another choice of orbitals often changes a share by 10 to 60% of itself, and typically moves a centre by 0.1 eV, or by 0.3 for an early metal's d and 0.7 for a metal's p."}, "notes": ["Our DFT code projects the states on free atoms' orbitals, made orthogonal by Löwdin's method, and our own script averages over energy, so counts and shares are approximate.", "A shell's centre is the mean energy of the middle 80% of its filled states, over all its element's atoms, and its marks are the means around their 10% and 90% points. Its count includes its share of the bonds, so a formally empty shell has one too.", "What a shell has below the lowest energy that is counted, as in the 2s bands of N, O and F, is left out, so its count can be short.", "Energies are from the valence-band top, and states are counted down to −12 eV, or −17 for K 3p. A shell may have gaps between its marks, so its centre is a mean and needn't be a level. Weight in a distant band can pull a mark far out, and the centre too.", "The shares of the highest filled and the lowest empty state are means over any states that are degenerate with them. Those within 0.3 eV can differ, since a flatter band nearby can outweigh that state.", "The rest of the states lies in shells that aren't named, such as most elements' outer s, or in no orbital, as between the atoms. Most metals' empty p shells aren't projected on, so their neighbours' counts and shares take in part of that weight.", "The remaining notes are on the crystal's structure and ground state.", "r²SCAN can choose the wrong magnetic order, or give one to a crystal that really has none."], "caution": "The crystal's structure or ground state is in some doubt; see the notes after the results.", "values": {"filled_shells": {"K 3p": {"electrons_per_atom": 6.0, "centre_eV": -13.81, "lower_mark_eV": -14.1, "upper_mark_eV": -13.6}, "Fe 3d": {"electrons_per_atom": 6.1, "centre_eV": -4.38, "lower_mark_eV": -5.3, "upper_mark_eV": -1.6}, "S 3p": {"electrons_per_atom": 5.0, "centre_eV": -2.32, "lower_mark_eV": -4.5, "upper_mark_eV": -0.4}, "F 2p": {"electrons_per_atom": 5.8, "centre_eV": -4.48, "lower_mark_eV": -4.7, "upper_mark_eV": -4.3}}, "shares_within_0.3_eV_of_the_valence_band_top_percent": {"S 3p": 78, "Fe 3d": 18, "the rest": 4}, "shares_within_0.3_eV_of_the_conduction_band_bottom_percent": {"Fe 3d": 85, "S 3p": 11, "the rest": 5}, "shares_of_the_highest_filled_state_percent": {"S 3p": 79, "Fe 3d": 18, "the rest": 3}, "shares_of_the_lowest_empty_state_percent": {"Fe 3d": 88, "S 3p": 7, "the rest": 6}}, "structure": {"cell": {"a": 3.699, "c": 20.514}, "sites": [["K", "1a", 0, 0, 0], ["K", "1b", 0, 0, 0.5], ["K", "2d", "1/3", "2/3", 0.1525], ["Fe", "2d", "1/3", "2/3", 0.6737], ["S", "2c", 0, 0, 0.2633], ["S", "2d", "1/3", "2/3", 0.3893], ["F", "2d", "1/3", "2/3", 0.9238]], "relaxed_in": "r²SCAN", "starting_structure": "a calculated one, made by putting other elements into a structure from the Materials Project or the Crystallography Open Database and relaxing it with the learned potential PET-OMat"}, "ground_state": {"method": "r²SCAN", "program": "our DFT code", "energy_above_hull_meV_per_atom": 147, "magnetic_order": "antiferromagnetic"}, "notes_on_the_results": {"notes": ["The highest energy at which K 3p holds most of the states is −13.55 eV, and the next band begins 0.20 eV above that.", "The remaining notes are on the crystal's structure and ground state.", "In its magnetic order, a distortion strains the crystal by up to 0.6% and shifts atoms by up to 0.03 Å, which is averaged out in the structure that is given.", "Without a U, the gap in r²SCAN of a compound with moments on an open d shell can be several times too narrow."]}, "run_times": {"this_property": ["Our DFT code, r²SCAN single point with density of states (48 atoms, 80 k-points, 576-point k-mesh for the density of states, spin-polarised): 6.1 min on 16 vCPUs (AMD EPYC)."]}}